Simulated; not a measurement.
{"formula": "CaTa6Sn6", "space_group": "P6/mmm", "property": "Bader charges", "method": {"name": "r²SCAN, with Bader's analysis of the density", "program": "our DFT code", "known_error": "In our tests on over 100 crystals, our DFT code's and VASP's mean charges of an element differed by 0.01 e in the median, and by about 0.3 e at most, in perchlorates, where our DFT code's match a calculation with all the electrons."}, "notes": ["Sites are numbered by element in the order of the structure's list, and are given only where an element's atoms differ by 0.05 e or more.", "A Bader charge is not an oxidation state: in a salt it's usually smaller, and in an alloy it also counts how the atoms share the space.", "Our own script averages the atoms' charges, and gives any maximum of the density on a bond between two like atoms of a non-metal or metalloid to those atoms.", "Electrons between the atoms, as in an electride, count as an atom's unless the density has a maximum there.", "The values leave out spin–orbit coupling.", "The remaining notes are on the crystal's structure and ground state.", "r²SCAN puts grey tin, the reference for Sn, about 0.1 eV per atom too far below white tin, the metal (against the real difference in Mehl et al., arXiv:2010.07168). So a metal's formation energy can be about 0.1 eV too high for each Sn atom, as our fit to measured intermetallics also finds, with a wide scatter. That changes its energy above the hull only where elemental Sn is a competing phase."], "values": {"mean_charges_e": {"Ca": 1.32, "Ta": 0.44, "Sn": -0.66}, "charges_of_unlike_sites_e": {"Sn1": -0.86, "Sn2": -0.47, "Sn3": -0.65}, "mean_basin_volumes_Å3": {"Ca": 13.6, "Ta": 18.3, "Sn": 25.8}}, "structure": {"cell": {"a": 5.761, "c": 9.669}, "sites": [["Ca", "1a", 0, 0, 0], ["Ta", "6i", 0.5, 0, 0.2506], ["Sn", "2c", "1/3", "2/3", 0], ["Sn", "2d", "1/3", "2/3", 0.5], ["Sn", "2e", 0, 0, 0.3131]], "relaxed_in": "r²SCAN", "starting_structure": "a guess, made by putting other elements into another crystal's structure, and relaxing or resizing it with learned potentials"}, "ground_state": {"method": "r²SCAN", "program": "our DFT code", "energy_above_hull_meV_per_atom": 21, "magnetic_order": "none"}, "run_times": {"this_property": ["Our DFT code, r²SCAN single point with Bader charges (13 atoms, 405 k-points): 36 s on 4 vCPUs (AMD EPYC)."]}}